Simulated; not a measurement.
{"formula": "C12H13FO4", "space_group": "P2_1", "property": "relaxed structure and formation energy", "method": {"name": "r²SCAN+rVV10", "program": "dft", "known_error": "On molecular and organic crystals with hydrogen in our tests, none with a Hubbard U, it put 14 formation energies 0.1 eV per atom below their measured enthalpies, and made volumes 5% too small, on average. Its competing phases and elements may have used any of our builds. Put on one zero, their energies agreed within 0.13 meV per atom in nine of ten, but about one magnetic run in fifty ended in another state."}, "notes": ["The hull is built from a list of measured and predicted phases of these elements, in the same method. Most of those were relaxed by a learned potential and then loosely by DFT, which in a few left the potential's cell as it was.", "The formation energy leaves out zero-point energy, which matters with so much hydrogen.", "The cohesive energy is relative to free atoms, and not to free molecules.", "An organic compound can lie far above the hull and still keep, since its bonds change only over high barriers.", "The groups are judged by their atoms' distances, and leave out bonds to metals.", "A label such as C1 counts that element's sites, in the structure's order.", "The formation energy is relative to graphite, H₂ molecules, O₂ molecules and F₂ molecules.", "Our list of phases has no other structure of this formula, so none was compared.", "In a crystal of molecules, the gap in r²SCAN+rVV10 was typically 35 to 45% narrower than by G₀W₀ in our tests."], "values": {"formation_energy_eV_per_atom": -0.379, "energy_above_hull_meV_per_atom": 211, "cohesive_energy_eV_per_atom": 4.88, "band_gap_eV": 3.51, "gap_is_direct": true, "least_direct_gap_eV": 3.51, "density_g_per_cm3": 1.48, "volume_Å3_per_atom": 8.96, "magnetic_order": "none", "covalent_groups_of_non_metals_per_formula_unit": {"C12H13FO4": 1}, "dimensions_of_bonding": 0, "is_polar": true, "nearest_neighbours_Å": {"H–O": 0.98, "C–H": 1.08, "C–O": 1.22, "C–F": 1.35, "C–C": 1.38}, "neighbours": {"C1": "2 H at 1.09 and 1.10 Å (106° apart) and 2 C at 1.50 and 1.51 Å (C–C–C 111°)", "C2": "3 H at 1.09 Å and 1 C at 1.50 Å", "C3": "2 O at 1.22 and 1.33 Å (123° apart) and 1 C at 1.53 Å", "C4": "2 H at 1.09 Å (108° apart), 1 O at 1.46 Å and 1 C at 1.50 Å (O–C–C 108°)", "C5": "1 O at 1.23 Å and 2 C at 1.48 and 1.50 Å", "C6": "1 H at 1.10 Å, 1 O at 1.42 Å and 2 C at 1.51 and 1.53 Å", "C7, C9, C10 and C11": "1 H at 1.08 to 1.09 Å and 2 C at 1.38 to 1.40 Å (C–C–C 118 to 121°)", "C8": "3 C (2 at 1.40 and 1 at 1.48 Å)", "C12": "1 F at 1.35 Å and 2 C at 1.38 and 1.39 Å", "H1, H2, H3, H4, H5, H6, H7, H8, H9, H10, H11 and H12": "1 C at 1.08 to 1.10 Å", "H13": "1 O at 0.98 Å, facing 1 O at 1.72 Å (O–H···O 173°)", "O1": "2 C at 1.33 and 1.46 Å (116° apart)", "O2 and O3": "1 C at 1.22 to 1.23 Å", "O4": "1 H at 0.98 Å and 1 C at 1.42 Å", "F": "1 C at 1.35 Å"}, "lowest_mixture_of_other_formulas": [{"formula": "C", "share_of_atoms": 0.367}, {"formula": "H2O", "space_group": "R-3", "share_of_atoms": 0.3, "formation_energy_eV_per_atom": -1.067, "structure_is_from": "the Materials Project"}, {"formula": "CH4", "space_group": "I-43m", "share_of_atoms": 0.167, "formation_energy_eV_per_atom": -0.258, "structure_is_from": "the Materials Project"}, {"formula": "(H3O)F", "space_group": "Pnma", "share_of_atoms": 0.167, "formation_energy_eV_per_atom": -1.363, "structure_is_from": "the Materials Project"}], "energy_above_that_mixture_meV_per_atom": 211}, "structure": {"cell": {"a": 4.92, "b": 10.315, "c": 10.845, "beta": 102.5}, "sites": [["C", "2a", 0.014, 0, 0.4333], ["C", "2a", 0.0368, 0.3051, 0.9617], ["C", "2a", 0.0542, 0.5895, 0.7873], ["C", "2a", 0.1126, 0.7023, 0.9808], ["C", "2a", 0.1566, 0.6022, 0.5198], ["C", "2a", 0.155, 0.0539, 0.3336], ["C", "2a", 0.2846, 0.4482, 0.3602], ["C", "2a", 0.2974, 0.5711, 0.4158], ["C", "2a", 0.4293, 0.4228, 0.2662], ["C", "2a", 0.4538, 0.669, 0.3748], ["C", "2a", 0.4035, 0.1457, 0.7198], ["C", "2a", 0.4186, 0.0224, 0.7718], ["H", "2a", -0.0577, 0.8938, -0.0175], ["H", "2a", -0.0813, 0.3275, 0.8668], ["H", "2a", 0.12, 0.4181, 0.6045], ["H", "2a", 0.1416, 0.6133, 0.0366], ["H", "2a", 0.1713, 0.9602, 0.5109], ["H", "2a", 0.1616, 0.3714, 0.3895], ["H", "2a", 0.2442, 0.2724, -0.0447], ["H", "2a", 0.2727, 0.1416, 0.3685], ["H", "2a", 0.3154, 0.7347, 0.9677], ["H", "2a", 0.2819, 0.2205, 0.7529], ["H", "2a", 0.4254, 0.328, 0.2232], ["H", "2a", 0.4587, 0.7643, 0.417], ["H", "2a", 0.461, 0.9946, 0.2556], ["O", "2a", 0.0575, 0.1708, 0.1429], ["O", "2a", 0.1802, 0.7101, 0.5687], ["O", "2a", 0.2868, 0.5443, 0.8219], ["O", "2a", 0.3332, 0.9567, 0.3036], ["F", "2a", 0.2806, 0.9986, 0.8639]], "relaxed_in": "r²SCAN+rVV10", "before_relaxation": {"source": "a measured one from the Crystallography Open Database", "space_group": "P2_1", "cell": {"a": 5.059, "b": 10.704, "c": 11.363, "beta": 101.62}, "sites": [["C", "2a", 0.0246, 0, 0.4244], ["C", "2a", 0.049, 0.2837, 0.9691], ["C", "2a", 0.0508, 0.5871, 0.7868], ["C", "2a", 0.1109, 0.6964, 0.9713], ["C", "2a", 0.1398, 0.6002, 0.5243], ["C", "2a", 0.1518, 0.0504, 0.3254], ["C", "2a", 0.2738, 0.4477, 0.3779], ["C", "2a", 0.2742, 0.5684, 0.4245], ["C", "2a", 0.4078, 0.4241, 0.2858], ["C", "2a", 0.4188, 0.663, 0.3782], ["C", "2a", 0.4479, 0.1379, 0.7129], ["C", "2a", 0.4501, 0.016, 0.7558], ["H", "2a", 0.0383, 0.8638, 0.0405], ["H", "2a", 0.0617, 0.2513, 0.8917], ["H", "2a", 0.0932, 0.4308, 0.6063], ["H", "2a", 0.159, 0.6227, 0.0206], ["H", "2a", 0.1649, 0.9683, 0.4885], ["H", "2a", 0.1838, 0.3836, 0.4087], ["H", "2a", 0.2268, 0.2925, 0.0176], ["H", "2a", 0.264, 0.1228, 0.3551], ["H", "2a", 0.2756, 0.7366, 0.9596], ["H", "2a", 0.358, 0.2009, 0.7453], ["H", "2a", 0.4008, 0.3448, 0.252], ["H", "2a", 0.4237, 0.7433, 0.4098], ["H", "2a", 0.451, 0.9837, 0.2737], ["O", "2a", 0.0569, 0.1613, 0.1455], ["O", "2a", 0.1471, 0.7062, 0.5646], ["O", "2a", 0.2821, 0.5476, 0.8135], ["O", "2a", 0.3191, 0.9529, 0.2944], ["F", "2a", 0.321, 0.9935, 0.8469]]}}, "measured": ["The calculation began from the structure of COD 7224722 (Mo et al., RSC Adv., 2016, doi:10.1039/C6RA02500E)."], "notes_on_the_results": {"notes": ["DFT reaches this structure both by itself and after a learned potential has taken the relaxation's first steps. No distortion of lower symmetry was looked for, except any that an order of spins or orbitals brings, so the crystal may be unstable against one.", "Its volume ends 11% smaller than in the measured structure from which it began. The calculation leaves out thermal and zero-point expansion.", "The strongest bonds, judged by their lengths, form separate C₁₂H₁₃O₄F groups, and the shortest contact between those is H–O at 1.72 Å. Between atoms other than H it is O–O at 2.70 Å.", "No moments survive from a start with parallel spins.", "The band gap is direct, at Γ. The valence bands are as high at a point near k = (0.1, 0, −0.14), to within 0.01 eV. The conduction bands are as low at the zone-boundary point k = (0, 0, 0.5), to within 0.01 eV. Here k is in the reciprocal axes of the conventional cell."]}, "run_times": {"relaxation_and_ground_state": ["The learned potential PET-MAD, first guess at the structure, which DFT may not use (60 atoms): 40 s on 4 vCPUs (Intel Xeon).", "r²SCAN+rVV10 single point, 2 runs (60 atoms, 20 k-points, spin-polarised): 21 to 25 s each on 16 vCPUs (Intel Xeon).", "r²SCAN+rVV10 relaxation, 4 runs (60 atoms): from 34 s (12 k-points, 15 steps) to 52 s (20 k-points, 15 steps) on 16 vCPUs, summing to 2.8 min.", "r²SCAN+rVV10 single point with band energies, 2 runs (60 atoms, 20 k-points): 12 s (bands at 22 k-points) and 33 s (bands at 66 k-points) on 16 vCPUs (AMD EPYC).", "Together these used 72 vCPU-minutes."]}}